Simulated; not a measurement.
{"formula": "NaAcI4", "space_group": "C2/m", "property": "refractive index and optical absorption", "method": {"name": "r²SCAN+rVV10 by independent particles, moved to HSE06's gap, without excitons, local fields, phonons or spin–orbit coupling", "program": "dft", "known_error": "In our tests on 54 crystals with direct gaps over 1.2 eV, it missed the refractive index measured below the gap by 3% on average, while Abbe numbers were about a quarter too high, and absorption near the edge was often only half the measured."}, "notes": ["Local fields would lower the index and the absorption most for light polarised perpendicular to its layers. In our tests on four layered semiconductors, that index less the one within the layers was 0.2 to 0.6 too high, so a large birefringence may be half the real one, and a small one many times too small or of the wrong sign. If p, d or f levels of I form a band edge, spin–orbit coupling mixes them, which can brighten a weak or forbidden transition, though not one that parity forbids, and can shrink the spread between polarisations.", "The onsets share the error of HSE06's gap. In our tests on 150 semiconductors to which it gave 1 to 4 eV, HSE06 missed the measured gap by 0.3 eV on average, and was up to about 1 eV too narrow in ionic ones.", "The remaining notes are on the crystal's structure and ground state.", "The gap of a halide in r²SCAN+rVV10 is typically 25 to 35% too narrow, by our tests.", "With spin–orbit coupling a gap in r²SCAN+rVV10 is usually too narrow, so it needn't be nearer the real one than the gap without."], "caution": "Some of these results are doubtful; see the notes after them.", "structure": {"cell": {"a": 16.024, "b": 4.767, "c": 7.932, "beta": 118.96}, "sites": [["Na", "2a", 0, 0, 0], ["Ac", "2d", 0, 0.5, 0.5], ["I", "4i", 0.1337, 0, 0.4665], ["I", "4i", 0.3753, 0, 0.0383]], "relaxed_in": "r²SCAN+rVV10", "starting_structure": "a calculated one from the Alexandria database"}, "values": {"refractive_index_at_long_wavelengths": 1.94, "electronic_permittivity": 3.77, "refractive_index_at_589_nm": 2.01, "refractive_index_at_589_nm_by_polarisation": {"along a": 1.97, "along b": 2.0, "perpendicular to the ab plane": 2.04}, "birefringence_at_long_wavelengths": 0.056, "birefringence_at_589_nm": 0.066, "abbe_number": 21, "onset_of_direct_absorption_at_1_per_μm_eV": 4.5, "onset_above_band_gap_eV": 1.06, "onset_of_direct_absorption_at_10_per_μm_eV": 4.71, "direct_absorption_at_589_nm_per_μm": 0, "efficiency_of_an_ideal_solar_cell_0.5_μm_thick_by_direct_absorption_percent": 0.0}, "ground_state": {"method": "r²SCAN+rVV10", "program": "dft", "energy_above_hull_meV_per_atom": 89, "magnetic_order": "none"}, "notes_on_the_results": {"notes": ["Every transition is moved up by 0.52 eV, which makes the least direct gap 3.66 eV, as in HSE06. The band gap in HSE06 is 3.44 eV, and without phonons nothing is absorbed between the two.", "The transition across r²SCAN+rVV10's least direct gap, at Γ, is forbidden or nearly so: its Kane energy 2|p|²/m is under 0.01 eV. The first transition at that point whose mean Kane energy is 1 eV or more lies 1.17 eV higher.", "Direct absorption that is under 1 per μm, but can still matter in a thick piece, begins at the least direct gap of 3.66 eV.", "Some polarisation reaches 1 per μm at 4.45 eV, and at 4.62 eV all of them do, a spread of 0.17 eV. The first polarisation lies at 18° from a and the last along b, 90° apart.", "Up to 11 eV, the mean ε₂, smoothed by 0.1 eV, has peaks of 4.6 at 5.4 eV and 7.2 at 7.0 eV.", "Spin–orbit coupling, which is left out, narrows the least direct gap by 0.22 eV, and may move the onsets by as much."]}, "run_times": {"this_property": ["HSE06 single point with band energies (6 atoms, 45 k-points, bands at 5 k-points): 20 s on 16 vCPUs (Intel Xeon).", "r²SCAN+rVV10 single point with independent-particle optics, 2 runs (6 atoms, 60 k-points): 43 s (1 k-point for the optics, 30 empty bands) and 11 min (57 empty bands, k·p interpolation between the k-points) on 4 vCPUs (Intel Xeon).", "Together these used 51 vCPU-minutes."]}}